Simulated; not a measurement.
{"formula": "Zn3MnF8", "space_group": "Cm", "property": "refractive index and optical absorption", "method": {"name": "r²SCAN+U by independent particles, moved to HSE06's gap, without excitons, local fields, phonons or spin–orbit coupling", "program": "dft", "known_error": "We have no test on magnets, and in our tests on 54 other crystals with direct gaps over 1.2 eV, it missed the refractive index measured below the gap by 3% on average."}, "notes": ["In a magnet one shift for all transitions is crude, and those within an ion's own shell, which colour many such crystals, are missing.", "The onsets share the error of HSE06's gap. We have no test on such salts of divalent manganese, and in our tests on ten ionic halides without moments, to which it gave 4 to 6 eV, HSE06 was 1.1 to 2.6 eV narrower than the measured band gap.", "The remaining notes are on the crystal's structure and ground state.", "In our tests on five chlorides and bromides, the gap in r²SCAN with a U was up to 1.5 eV too narrow. We have tested no fluoride, whose gap may be several eV too narrow.", "r²SCAN+U can choose the wrong magnetic order, or give one to a crystal that really has none."], "values": {"refractive_index_at_long_wavelengths": 1.46, "electronic_permittivity": 2.12, "refractive_index_at_589_nm": 1.47, "refractive_index_at_589_nm_by_polarisation": {"along b": 1.46, "at 24° from a": 1.46, "at 39° from c": 1.47}, "birefringence_at_long_wavelengths": 0.011, "birefringence_at_589_nm": 0.011, "abbe_number": 69, "onset_of_direct_absorption_at_1_per_μm_eV": 5.82, "onset_above_band_gap_eV": 1.39, "onset_of_direct_absorption_at_10_per_μm_eV": 7.43, "direct_absorption_at_589_nm_per_μm": 0, "efficiency_of_an_ideal_solar_cell_0.5_μm_thick_by_direct_absorption_percent": 0.0}, "structure": {"cell": {"a": 12.852, "b": 3.978, "c": 6.709, "beta": 104.51}, "sites": [["Zn", "2a", 0, 0, 0], ["Zn", "2a", 0.1059, 0, 0.5871], ["Zn", "2a", 0.2987, 0, 0.985], ["Mn", "2a", 0.4053, 0, 0.569], ["F", "2a", 0.0502, 0, 0.2924], ["F", "2a", 0.1366, 0, 0.9122], ["F", "2a", 0.264, 0, 0.6688], ["F", "2a", 0.3263, 0, 0.2761], ["F", "2a", 0.464, 0, 0.9376], ["F", "2a", 0.5753, 0, 0.5931], ["F", "2a", 0.8373, 0, 0.9783], ["F", "2a", 0.9462, 0, 0.6495]], "relaxed_in": "r²SCAN+U (U = 1.7 eV on Mn)", "starting_structure": "a calculated one from the Alexandria database"}, "ground_state": {"method": "r²SCAN+U", "program": "dft", "energy_above_hull_meV_per_atom": 69, "magnetic_order": "antiferromagnetic"}, "notes_on_the_results": {"notes": ["Every transition is moved up by 1.19 eV, which makes the least direct gap 4.53 eV, as in HSE06. The band gap in HSE06 is 4.44 eV, and without phonons nothing is absorbed between the two.", "The transition across r²SCAN+U's least direct gap is weak: its Kane energy 2|p|²/m is 0.03 eV, as a mean over polarisations. No transition at that point up to 3.0 eV higher has a mean Kane energy of 1 eV.", "Direct absorption that is under 1 per μm, but can still matter in a thick piece, begins at the least direct gap of 4.53 eV.", "Some polarisation reaches 1 per μm at 5.55 eV, and at 6.50 eV all of them do, a spread of 0.95 eV. The first polarisation lies at 34° from a and the last along b, 90° apart. In between, the strongest absorption falls back to 1.3 per μm, at 6.22 eV.", "Up to 12 eV, the mean ε₂, smoothed, has a peak of 1.2 at 9.9 eV."]}, "run_times": {"this_property": ["HSE06 single point with band energies (24 atoms, 18 k-points, bands at 6 k-points, spin-polarised): 93 s on 16 vCPUs (AMD EPYC).", "r²SCAN+U single point with independent-particle optics, 2 runs (24 atoms, 144 k-points, spin-polarised): 2.7 min (1 k-point for the optics, 48 empty bands) and 71 min (82 empty bands) on 16 vCPUs (AMD EPYC).", "Together these used 20 vCPU-hours."]}}